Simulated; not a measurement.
{"formula": "Mg5In2Sn", "space_group": "I4/mmm", "property": "Mössbauer parameters", "of": {"nucleus": "119Sn"}, "method": {"name": "r²SCAN", "program": "dft", "known_error": "In our tests its isomer shifts missed 27 measured ones by 0.12 mm/s on average, and its splittings were typically a quarter off, and too large for tin(II)."}, "notes": ["The parameters are for atoms at rest. Velocities are for the γ ray of 23.87 keV. The splitting has the sign of eQVzz, for the excited level's tabulated quadrupole moment Q of −132 mb (Stone, IAEA, INDC(NDS)-0833, 2021).", "The isomer shift is against CaSnO₃ or SnO₂, from the density at the nucleus by a straight line that is fitted to the measured shifts of 27 sites. How well it ranks similar crystals hasn't been tested.", "Spin–orbit coupling is left out, which can move the gradients at and beside In and Sn. In our tests it moved some heavy elements' by next to nothing, and Bi's in Bi₂Se₃ by over half."], "structure": {"cell": {"a": 4.516, "c": 17.626}, "sites": [["Mg", "2a", 0, 0, 0], ["Mg", "8g", 0, 0.5, 0.1254], ["In", "4e", 0, 0, 0.2475], ["Sn", "2b", 0, 0, 0.5]], "relaxed_in": "r²SCAN", "starting_structure": "a calculated one from the Alexandria database"}, "values": {"sites": {"Sn": {"isomer_shift_mm_per_s": 2.06, "quadrupole_splitting_mm_per_s": -0.29, "Vzz_1e21_V_per_m2": 3.51, "asymmetry": 0, "Vzz_axis": "along c"}}}, "ground_state": {"method": "r²SCAN", "program": "dft", "energy_above_hull_meV_per_atom": 55, "magnetic_order": "none"}, "notes_on_the_results": {"notes": ["By Löwdin's projections, Sn's valence shell holds 1.79 s and 4.12 p electrons, of which the p orbital along the axis of Vzz holds 1.32 electrons, and the two across it 1.40 each on average. These counts move charge from anions to cations, so they compare only between sites with like neighbours, and to about 0.03 electron. In our tests an imbalance of under 0.2 electron followed the gradient poorly. In a few test crystals an s electron was worth about +3.6 mm/s of shift, and a p electron −0.4."]}, "run_times": {"this_property": ["r²SCAN single point with electric field gradients (8 atoms, 2,352 k-points): 9 s on 16 vCPUs (AMD EPYC).", "r²SCAN single point with electric field gradients (8 atoms, 1,125 k-points): 13 s on 4 vCPUs (AMD EPYC).", "r²SCAN single point (8 atoms, 512 k-points): 14 s on 4 vCPUs (AMD EPYC).", "Together these used 4.2 vCPU-minutes."]}}